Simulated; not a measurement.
{"formula": "PtS2", "space_group": "P-3m1", "property": "point defect", "of": {"defect": "S vacancy"}, "method": {"name": "r²SCAN+rVV10 supercell at one k-point, searched from several starting structures in PBEsol, corrected for its size, and set against HSE06's band edges", "program": "VASP 6.6.1, with our DFT code for the band edges and the permittivity, and pydefect 0.10.1 for the correction", "known_error": "Seven anion vacancies' levels were 0.6 eV from measured ones on average; formation energies were 0.5 eV off for Schottky and Frenkel pairs, nearly all in halides, and a like calculation of neutral oxygen vacancies was 0.8 eV off."}, "notes": ["Charges from +2 to −2 were calculated, in a supercell of 54 atoms whose images lie 10.7 Å apart. There, at one mean-value k-point, away from Γ, VASP relaxed twelve defect structures with PBEsol, and then, with r²SCAN+rVV10, the best at each charge that the defect held. A relaxation stops, often at its first step in the second functional, once it is predicted to gain under 4 meV more in the first or 8 meV in the second, and that gain is counted. One that runs out of steps may have up to 50 meV left. The size correction (after Kumagai and Oba) uses a static permittivity of 9.9 to 19.4 by axis."], "caution": "Some of these results are doubtful; see the notes after them.", "structure": {"cell": {"a": 3.552, "c": 5.127}, "sites": [["Pt", "1a", 0, 0, 0], ["S", "2d", "1/3", "2/3", 0.2391]], "relaxed_in": "r²SCAN+rVV10", "starting_structure": "a measured one from the Crystallography Open Database"}, "values": {"host_band_gap_eV": 1.22, "stable_charges": [0, -1], "transition_levels": [{"charges": "0/-1", "above_valence_band_eV": 0.82, "below_conduction_band_eV": 0.4}], "formation_energy_with_fermi_level_at_valence_band_top_eV": {"0": 1.8, "-1": 2.62, "-2": 4.41}, "formation_energy_with_fermi_level_in_mid_gap_eV": 1.8, "growth_for_these_energies": {"favours_the_defect": "most", "chemical_potentials_from_elements_at_0_K_eV": {"S": -0.3}, "in_equilibrium_with": ["solid PtS from the Materials Project"]}, "opposite_growth": {"chemical_potentials_from_elements_at_0_K_eV": {"S": 0.0}, "in_equilibrium_with": ["elemental S"], "adds_to_formation_energy_eV": 0.3}, "unpaired_electrons": {"0": 0, "-1": 1}, "capture_of_a_carrier": {"charge_before": -1, "captures": "hole", "zero_phonon_line_eV": 0.82, "relaxation_energy_eV": 0.16, "mean_phonon_energy_meV": 30, "huang_rhys_factor": 5.2, "classical_barrier_to_nonradiative_capture_eV": 0.7, "emission_peak_if_radiative_eV": 0.66, "emission_width_at_300_K_eV": 0.22}}, "ground_state": {"method": "r²SCAN+rVV10", "program": "our DFT code", "energy_above_hull_meV_per_atom": 0, "magnetic_order": "none"}, "notes_on_the_results": {"notes": ["Aligned by the mean electrostatic potential, HSE06's valence-band top lies 0.21 eV below r²SCAN+rVV10's, and its conduction-band bottom 0.23 eV above r²SCAN+rVV10's, whose gap is 0.77 eV with the supercell's settings. These values leave out spin–orbit coupling, which widens the ground state's gap by 0.05 eV. Unless it is said below, a deep level stays put while those edges move, so its depth changes by that edge's shift.", "At a charge of 0, its 3 nearest Pt (at first 2.39 Å away) move by under 0.05 Å on average. At a charge of −1, with one unpaired electron and 80% of the atoms' spin on three Pt and two S, its 3 nearest Pt (at first 2.39 Å away) move by under 0.05 Å on average.", "At a charge of −1 the defect can capture a hole from the valence-band top, which frees 0.82 eV. The atoms then move, by 1.7 amu^½ Å in mass-weighted distance, and give 0.16 eV to phonons, so the emission peaks at 0.66 eV. By the forces that set off that motion, the phonons' mean energy is 30 meV, and so the Huang–Rhys factor is 5.2. That makes the band 0.16 eV wide at half its height in the cold, and 0.22 eV at 300 K. The two states' parabolas cross 0.70 eV up, which is the classical barrier to capture without light. Any error in HSE06's gap passes into these energies. Stiff modes rule the phonons' mean energy, so the Huang–Rhys factor is a lower bound. In our tests in GaN, this method's emission peaks were 0.15 to 0.9 eV too low.", "At a charge of −2, where it isn't stable, the last carriers may be the band's own, which only so small a cell holds near the defect.", "The remaining notes are on the crystal's structure and ground state.", "At its size, the gap in r²SCAN+rVV10 is typically 20 to 40% too narrow, by our tests, and can be under half the real one."]}, "run_times": {"this_property": ["Our DFT code, r²SCAN single point, 2 runs (3 atoms): 2 s (240 k-points) and 7 s (864 k-points) on 4 vCPUs (Intel Xeon).", "Our DFT code, r²SCAN single point with band energies, 4 runs (3 atoms): from 2 s (384 k-points, bands at 4 k-points) to 11 s (450 k-points, bands at 232 k-points) on 4 vCPUs, summing to 23 s.", "Our DFT code, HSE06 single point with band energies (3 atoms, 288 k-points, bands at 3 k-points): 16 s on 16 vCPUs (AMD EPYC).", "Our DFT code, HSE06 single point (3 atoms, 288 k-points): 7 s on 16 vCPUs (AMD EPYC).", "Our DFT code, r²SCAN DFPT Γ-point phonons, permittivity and Born charges with their ground state (3 atoms, 450 k-points, 576-point k-mesh for the field's response in a reduced basis): 79 s on 4 vCPUs (AMD EPYC).", "pydefect, finite-size charge corrections, 12 runs: 2 to 3 s each on 4 vCPUs (Intel Xeon), summing to 25 s.", "Its runs, timed or not, include those on the perfect crystal, and any on an element, but not those behind its hull of competing phases."]}}